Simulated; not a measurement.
{"material": "amorphous SiO₂/largely crystalline HfO₂ with an oxide layer of 50% Al and 50% In", "family": "dipole layers between amorphous silica and largely crystalline hafnia", "design": {"dopant": "Al", "codopant": "In", "share": 50}, "added_cations_1e14_per_cm2": {"Al": 3.63, "In": 3.63}, "method": "Learned potentials made this structure. NEP89 quenched the two films, and PET-MAD relaxed them, and then, with every mass set to 25 u, melted the middle of the stack at 5000 K, held it at 3200 K for 4.5 ps, cooled it to 1400 K in 9 ps and then to 100 K, and relaxed it. r²SCAN at 500 eV (PAW, Γ point, dipole correction) then relaxed it for up to 12 steps, towards 0.12 eV/Å. Atoms tagged 0 stayed where the potentials put them, and those tagged 2 moved as one body. The undoped stacks' and crystalline oxides' values were calculated beforehand in the DFT code, with the same PAW files. A threshold shift is the vacuum step of a blank, which is the same stack with a layer of HfO₂, less this stack's.", "check_against_measurements": "This method missed its check: for six elements, differences between mean shifts were 0.32 V off, where 0.25 was allowed and predicting no change gives 0.44. That supports a large change's direction, and not its size. The other quantities are unchecked. Measured with Al alone, in other stacks: +40 mV for each 10¹⁴/cm² (Suarez-Segovia et al., IEEE Electron Device Letters), and +0.12 V for 0.56 nm of its oxide (Zheng et al., IEEE Transactions on Electron Devices, 2022). No measured shift was compared for In.", "limits": "There is no silicon channel, gate metal or fixed charge, and the layer was put at the interface by hand. The potentials have no explicit long-range electrostatics. PET-MAD's energies favour large dipoles more than r²SCAN's do, so it probably exaggerates differences between layers. The slab's free faces can set its gap. The melt's height is fixed by an assumed volume for each oxide, which the added thickness mostly repeats.", "note": "This is one small glass. Its step scatters from glass to glass by 0.6 to 1.2 V, depending on the layer, so only the mean of many is a prediction. A state's shares are as the DFT code divides it among the atoms, and another division would give other shares.", "zero_of_the_shifts": "The blank only adds HfO₂ to HfO₂, which should shift nothing, yet its vacuum step lies 0.26 ± 0.05 V from that of the stack with no layer, for an unknown cause. So the zero of these shifts is unsure by about that much, and those from the blank were mostly more negative than the measured ones.", "threshold_shift_of_all_cells_V": {"mean": 0.037, "standard_error": 0.075, "cells": 128, "mean_from_the_stack_with_no_layer": 0.302}, "r2SCAN": {"vacuum_step_hafnia_less_silica_eV": -2.403, "slab_gap_eV": 3.323, "highest_filled_state_shares": {"O": 0.95, "Si": 0.03, "Hf": 0.0, "In": 0.0, "Al": 0.02}, "lowest_empty_state_shares": {"O": 0.54, "Si": 0.01, "Hf": 0.2, "In": 0.24, "Al": 0.01}, "threshold_shift_V": 0.981, "largest_force_left_eV_per_angstrom": 0.077, "dopants": {"Al": {"effective_coordination_number": 3.83, "oxygen_bond_angstrom": 1.755, "share_of_its_oxygens_on_Si": 0.46, "share_of_its_oxygens_on_Hf": 0.62}, "In": {"effective_coordination_number": 4.91, "oxygen_bond_angstrom": 2.137, "share_of_its_oxygens_on_Si": 0.1, "share_of_its_oxygens_on_Hf": 0.95}}, "Si_O_Si_bridges": 43, "oxygens_on_one_Si": 10, "O_O_bonds": 0}, "structure_from_the_learned_potentials": {"cell_angstrom": [10.5, 10.5, 29.0], "elements": "O O Si O O O O O O Si Si O Si Si Si O O O Si O O O Si O O O Si Si O O Si O O O Si O Si O O Si O O O O O Si O Si O Si Si O O Si Si Si O O O O O Si O O O O Si Si O O O O Hf Hf O Hf O O Hf O Hf O O Hf Hf O Hf O Hf O O O O O O Hf O O O O O Hf O Hf O O Hf Hf O O Hf O O O O O O O O O Hf O O O O Hf O O Hf Hf Hf O O Hf O Hf Hf O O O O O Hf O O In O In Al Al Al O O O In O O O O Al O O O In", "tags": "10000100011111010100010000011110100100011101110110011100100100010010101011121212111122212122221111112211112121212221212212112212111122222222112211111111111111111111", "positions_angstrom": [[5.279, 4.198, 10.369], [2.27, 1.735, 8.601], [4.449, 5.534, 6.403], [8.019, 7.15, 5.41], [8.524, 3.012, 6.635], [0.332, 4.662, 10.738], [5.318, 6.712, 5.662], [0.569, 9.319, 8.851], [6.514, 10.289, 7.901], [2.889, 0.762, 9.796], [2.077, 7.963, 12.203], [5.555, 8.609, 9.703], [0.633, 0.159, 11.96], [1.622, 6.755, 15.178], [6.81, 8.898, 8.718], [0.572, 1.074, 13.284], [5.598, 1.404, 6.038], [8.315, 9.024, 9.337], [6.651, 0.181, 6.303], [6.735, 7.722, 7.608], [9.37, 0.597, 8.054], [1.028, 9.154, 12.327], [8.494, 4.187, 7.748], [1.124, 5.967, 8.526], [9.398, 8.479, 7.101], [2.342, 7.92, 7.379], [1.857, 1.486, 7.013], [9.453, 3.884, 10.44], [4.308, 1.069, 10.558], [2.825, 7.292, 16.191], [4.758, 3.595, 13.519], [7.057, 4.287, 8.448], [8.301, 1.206, 13.351], [2.818, 5.676, 6.309], [5.484, 4.293, 8.793], [9.587, 10.495, 11.383], [4.62, 2.615, 6.536], [8.17, 0.663, 5.866], [8.886, 5.684, 7.331], [4.966, 8.087, 11.13], [10.249, 2.325, 15.779], [4.748, 6.49, 11.166], [1.88, 10.378, 6.781], [3.502, 8.595, 11.687], [9.323, 2.452, 11.163], [1.43, 5.645, 10.096], [4.791, 5.529, 7.998], [4.117, 5.024, 11.141], [5.429, 0.284, 13.017], [1.972, 9.331, 8.014], [1.638, 6.504, 7.06], [8.294, 4.725, 11.239], [9.581, 10.185, 15.441], [8.506, 1.165, 11.671], [9.27, 1.555, 6.731], [6.573, 7.714, 5.989], [1.547, 6.943, 11.053], [0.367, 1.914, 6.454], [4.869, 4.063, 5.803], [7.005, 1.053, 11.052], [4.868, 2.918, 8.137], [9.285, 6.987, 6.449], [3.149, 9.836, 9.006], [6.073, 4.588, 13.691], [9.59, 3.572, 8.776], [6.321, 9.27, 5.516], [5.47, 1.192, 11.691], [9.541, 9.507, 8.357], [1.723, 0.749, 10.917], [3.066, 2.214, 6.216], [2.847, 4.889, 10.167], [0.346, 6.641, 6.058], [6.829, 7.214, 18.377], [3.436, 1.559, 16.328], [6.579, 0.78, 19.935], [3.292, 0.722, 22.052], [4.864, 1.747, 17.775], [8.542, 9.814, 21.573], [5.249, 9.862, 19.343], [6.791, 7.409, 23.587], [6.838, 5.732, 15.31], [6.152, 8.497, 12.081], [10.225, 5.738, 19.877], [10.189, 1.656, 17.804], [10.292, 5.97, 22.063], [3.288, 4.596, 23.537], [8.545, 3.305, 23.16], [0.241, 7.269, 15.956], [5.043, 8.557, 23.158], [9.156, 5.317, 17.5], [1.543, 7.086, 21.771], [5.04, 1.84, 21.767], [5.042, 7.088, 21.769], [3.29, 9.846, 23.52], [0.072, 3.176, 19.132], [10.352, 6.949, 17.903], [8.449, 4.525, 14.484], [3.833, 10.351, 15.735], [3.202, 3.421, 19.22], [1.733, 1.14, 17.489], [10.29, 7.408, 23.586], [3.292, 5.969, 22.064], [3.622, 0.753, 19.972], [1.581, 4.488, 19.508], [3.56, 9.051, 18.594], [6.643, 8.536, 19.871], [6.791, 5.972, 22.061], [4.852, 2.59, 19.735], [10.296, 2.155, 23.58], [7.557, 7.273, 16.405], [8.542, 8.56, 23.158], [6.165, 9.349, 17.471], [8.547, 4.564, 21.581], [1.546, 1.84, 21.761], [1.537, 9.812, 21.573], [10.372, 0.451, 19.692], [6.794, 9.852, 23.53], [1.207, 8.192, 18.714], [5.047, 9.813, 21.574], [10.297, 4.598, 23.538], [6.728, 2.565, 17.164], [3.292, 2.152, 23.587], [7.254, 5.837, 19.712], [3.07, 6.004, 19.97], [5.038, 4.562, 21.581], [5.041, 3.305, 23.162], [1.52, 5.649, 17.88], [6.792, 4.599, 23.532], [2.985, 7.081, 18.318], [8.624, 4.366, 19.286], [8.105, 9.371, 16.392], [6.57, 3.369, 19.2], [8.54, 7.089, 21.769], [10.294, 0.721, 22.054], [6.792, 2.158, 23.583], [1.542, 8.556, 23.158], [6.792, 0.723, 22.055], [3.294, 7.406, 23.589], [10.291, 9.85, 23.529], [8.543, 1.84, 21.767], [6.269, 4.342, 16.561], [6.802, 1.358, 15.624], [1.545, 3.304, 23.159], [1.542, 4.56, 21.578], [5.44, 7.195, 14.729], [1.82, 10.152, 19.239], [2.064, 7.302, 13.695], [10.099, 4.439, 15.672], [6.589, 7.996, 13.611], [6.748, 0.538, 14.109], [9.849, 1.112, 14.496], [7.056, 9.368, 14.625], [1.386, 5.151, 15.068], [8.577, 2.926, 17.774], [4.621, 8.495, 16.096], [4.095, 2.859, 14.829], [5.414, 2.627, 12.412], [3.719, 4.491, 12.623], [4.964, 6.918, 17.776], [7.761, 5.014, 12.859], [7.67, 6.65, 13.491], [8.522, 0.401, 17.735], [8.808, 8.28, 18.249], [8.447, 9.902, 19.538]]}, "structure_after_r2SCAN": {"cell_angstrom": [10.5, 10.5, 29.0], "elements": "O O Si O O O O O O Si Si O Si Si Si O O O Si O O O Si O O O Si Si O O Si O O O Si O Si O O Si O O O O O Si O Si O Si Si O O Si Si Si O O O O O Si O O O O Si Si O O O O Hf Hf O Hf O O Hf O Hf O O Hf Hf O Hf O Hf O O O O O O Hf O O O O O Hf O Hf O O Hf Hf O O Hf O O O O O O O O O Hf O O O O Hf O O Hf Hf Hf O O Hf O Hf Hf O O O O O Hf O O In O In Al Al Al O O O In O O O O Al O O O In", "tags": "10000100011111010100010000011110100100011101110110011100100100010010101011121212111122212122221111112211112121212221212212112212111122222222112211111111111111111111", "positions_angstrom": [[5.273, 4.217, 10.362], [2.27, 1.735, 8.601], [4.449, 5.534, 6.403], [8.019, 7.15, 5.41], [8.524, 3.012, 6.635], [0.257, 4.871, 10.753], [5.318, 6.712, 5.662], [0.569, 9.319, 8.851], [6.514, 10.289, 7.901], [3.026, 0.79, 9.74], [2.232, 8.039, 12.127], [5.558, 8.659, 9.696], [0.81, 0.19, 11.88], [1.987, 6.772, 15.061], [6.81, 8.898, 8.718], [0.769, 1.164, 13.146], [5.598, 1.404, 6.038], [8.315, 9.024, 9.339], [6.651, 0.181, 6.303], [6.735, 7.722, 7.608], [9.37, 0.597, 8.054], [1.145, 9.185, 12.32], [8.494, 4.187, 7.748], [1.124, 5.967, 8.526], [9.398, 8.479, 7.101], [2.342, 7.92, 7.379], [1.857, 1.486, 7.013], [9.506, 3.924, 10.401], [4.497, 1.098, 10.425], [3.231, 7.33, 16.022], [5.028, 3.594, 13.444], [7.057, 4.287, 8.448], [8.516, 1.192, 13.218], [2.818, 5.676, 6.309], [5.484, 4.293, 8.793], [9.792, 10.539, 11.228], [4.62, 2.615, 6.536], [8.17, 0.663, 5.866], [8.886, 5.684, 7.331], [5.021, 8.076, 11.104], [10.61, 2.309, 15.642], [4.598, 6.525, 11.059], [1.88, 10.378, 6.781], [3.645, 8.735, 11.691], [9.579, 2.512, 11.168], [1.459, 5.706, 10.094], [4.791, 5.529, 7.998], [4.106, 5.015, 11.14], [5.722, 0.229, 12.807], [1.972, 9.331, 8.014], [1.638, 6.504, 7.06], [8.243, 4.632, 11.137], [9.909, 10.171, 15.227], [8.722, 1.209, 11.544], [9.27, 1.555, 6.731], [6.573, 7.714, 5.989], [1.705, 7.056, 10.945], [0.367, 1.914, 6.454], [4.869, 4.063, 5.803], [7.231, 1.14, 10.888], [4.868, 2.918, 8.137], [9.285, 6.987, 6.449], [3.149, 9.836, 9.006], [6.357, 4.549, 13.636], [9.59, 3.572, 8.776], [6.321, 9.27, 5.516], [5.689, 1.214, 11.53], [9.541, 9.507, 8.357], [1.947, 0.775, 10.92], [3.066, 2.214, 6.216], [2.776, 4.79, 10.265], [0.346, 6.641, 6.058], [7.274, 7.298, 18.222], [3.932, 1.577, 16.278], [7.104, 0.878, 19.752], [3.814, 0.816, 21.851], [5.434, 1.658, 17.694], [9.064, 9.908, 21.372], [5.724, 9.997, 19.13], [7.313, 7.503, 23.386], [7.214, 5.656, 15.272], [6.303, 8.26, 12.0], [10.727, 5.828, 19.694], [10.676, 1.728, 17.674], [10.814, 6.064, 21.862], [3.81, 4.69, 23.336], [9.067, 3.399, 22.959], [0.643, 7.334, 15.831], [5.565, 8.651, 22.956], [9.529, 5.45, 17.348], [2.065, 7.18, 21.57], [5.562, 1.934, 21.566], [5.564, 7.182, 21.568], [3.812, 9.94, 23.319], [0.594, 3.248, 18.979], [10.791, 7.036, 17.766], [8.776, 4.409, 14.372], [4.315, 10.383, 15.635], [3.737, 3.505, 18.892], [2.199, 1.185, 17.353], [10.812, 7.502, 23.385], [3.814, 6.063, 21.862], [4.1, 0.862, 19.792], [2.108, 4.55, 19.309], [4.044, 9.074, 18.507], [7.12, 8.653, 19.682], [7.313, 6.066, 21.859], [5.374, 2.709, 19.546], [10.818, 2.249, 23.379], [7.917, 7.306, 16.24], [9.064, 8.654, 22.957], [6.557, 9.382, 17.309], [9.069, 4.658, 21.379], [2.068, 1.934, 21.56], [2.059, 9.905, 21.372], [10.842, 0.519, 19.509], [7.316, 9.946, 23.328], [1.67, 8.271, 18.544], [5.569, 9.906, 21.373], [10.819, 4.692, 23.337], [7.34, 2.378, 17.068], [3.814, 2.246, 23.386], [7.717, 5.925, 19.566], [3.58, 6.06, 19.778], [5.56, 4.656, 21.38], [5.563, 3.399, 22.961], [1.973, 5.73, 17.719], [7.314, 4.692, 23.33], [3.458, 7.139, 18.125], [9.1, 4.457, 19.12], [8.412, 9.463, 16.178], [7.127, 3.413, 19.049], [9.062, 7.182, 21.568], [10.816, 0.814, 21.852], [7.314, 2.252, 23.382], [2.064, 8.649, 22.957], [7.314, 0.817, 21.854], [3.816, 7.5, 23.388], [10.813, 9.944, 23.327], [9.065, 1.933, 21.566], [6.766, 4.106, 16.407], [7.277, 1.098, 15.535], [2.067, 3.398, 22.958], [2.064, 4.654, 21.377], [5.781, 7.054, 14.635], [2.302, 10.202, 19.082], [2.33, 7.296, 13.564], [10.448, 4.427, 15.526], [6.902, 7.843, 13.487], [7.012, 0.445, 13.934], [10.087, 1.151, 14.362], [7.324, 9.272, 14.427], [1.743, 5.163, 14.985], [9.131, 3.055, 17.602], [5.057, 8.496, 15.887], [4.455, 2.85, 14.786], [5.61, 2.612, 12.324], [3.915, 4.492, 12.664], [5.426, 6.926, 17.577], [7.981, 4.915, 12.8], [8.025, 6.545, 13.433], [8.91, 0.56, 17.553], [9.237, 8.396, 18.009], [8.914, 9.981, 19.337]]}, "run_times": ["melt and quench of 2 cells with the learned potential PET-MAD, 64 runs (164 atoms): 1,983 to 5,738 s each on 4 vCPUs (AMD EPYC, Intel Xeon).", "r²SCAN relaxation, 128 runs (164 atoms): 97 to 1,461 s each on 16 vCPUs (AMD EPYC, Intel Xeon).", "HSE06 single point, 4 runs (164 atoms): 412 to 609 s each on 16 vCPUs (AMD EPYC)."]}